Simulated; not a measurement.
{"property": "formation energy of a vacancy, by several methods", "host": "RbBr", "host_structure": "rock-salt", "defect": "neutral vacancy of Br", "charge": 0, "unpaired_electrons": 1, "definition": "The energy to take one atom of Br out of the crystal and into half a free Br₂ molecule, which each method calculates in a box of 11 Å at Γ, with no empirical correction. The vacancy was relaxed from one slightly shaken start, and no other form or spin was sought. The neutral state needn't be the stable one.", "in_every_method": "The structures are r²SCAN's, in fixed supercells on the host's r²SCAN lattice, and the other methods' values are at those. A method shares the doubts of those that it builds on. There is no zero-point, thermal or spin–orbit term, and the two functionals have no added dispersion term. The number of unpaired electrons is held.", "check_against_measurements": "The measured energies are few and unsure, and were converted to these references. Those of O vacancies are in MgO, SrO, BaO, Cu₂O and ThO₂, where ThO₂'s is of an ionised vacancy, and the methods agree far better with each other than with MgO's, BaO's and ThO₂'s. Those of F centres are in CsCl, CsBr and CsI.", "methods": [{"method": "r²SCAN", "program": "dft", "how": "Plane-wave PAW DFT at 520 eV, in 216 sites. The structures were relaxed with Γ alone, and the value is from single points with one mean-value k-point.", "known_error": "It missed 5 measured O vacancies by 0.98 eV on average (at worst 1.89 too low), and 3 F centres by 0.27.", "formation_energy_eV": 4.46}, {"method": "HSE06", "program": "dft", "how": "r²SCAN's value, plus the change from r²SCAN to HSE06 in self-consistent single points, in 64 sites at 520 eV with one mean-value k-point.", "known_error": "It missed 5 measured O vacancies by 1.25 eV on average (at worst 2.31 too low), and 3 F centres by 0.53.", "formation_energy_eV": 4.26}, {"method": "RPA+ on r²SCAN's orbitals", "program": "dft", "how": "r²SCAN's value, plus the change from r²SCAN to exact exchange with random-phase correlation and a local short-range correction, evaluated once on r²SCAN's orbitals. That is for the whole cell of 64 sites at 500 eV, without the cores' correlation, at the one k-point (½, ½, 0).", "known_error": "It missed 5 measured O vacancies by 0.90 eV on average (at worst 1.82 too low), and 3 F centres by 0.13.", "formation_energy_eV": 4.55, "each_run_with_its_scf": ["18.1 minutes on 32 vCPUs, with 18 GiB", "28.2 minutes on 32 vCPUs, with 24 GiB", "0.3 minutes on 32 vCPUs, with 3 GiB"]}, {"method": "RPA+ on HSE06's orbitals", "program": "dft", "how": "HSE06's value, plus the change from HSE06 to exact exchange with random-phase correlation and a local short-range correction, evaluated once on HSE06's orbitals. That is for the whole cell of 64 sites at 500 eV, without the cores' correlation, at the one k-point (½, ½, 0).", "known_error": "It missed 5 measured O vacancies by 0.86 eV on average (at worst 1.76 too low), and 3 F centres by 0.12.", "formation_energy_eV": 4.58, "each_run_with_its_scf": ["22.5 minutes on 32 vCPUs, with 25 GiB", "35.1 minutes on 32 vCPUs, with 36 GiB", "0.5 minutes on 32 vCPUs, with 3 GiB"]}, {"method": "CCSD(T) embedded in RPA+", "program": "dft", "how": "The value in RPA+ on HSE06's orbitals, plus the change when coupled cluster with singles, doubles and perturbative triples replaces it for 56 electrons on and around 1 Br and 6 Rb in the perfect crystal, and for the same region with its defect, in the same cell and at the same k-point. It keeps about 8 to 11 virtual natural orbitals for each occupied one, with an MP2 correction for more. The rest of the crystal stays in RPA+. The molecule is wholly in CCSD(T).", "known_error": "It missed 5 measured O vacancies by 0.84 eV on average (at worst 1.71 too low), and 3 F centres by 0.05. More virtual orbitals raised MgO's by 0.03 eV, but a Schottky pair's in NaCl by 0.27. No larger region was tried, and it could move a value by tenths of an eV.", "formation_energy_eV": 4.67, "each_run_with_its_scf_and_rpa": ["72.6 minutes on 60 vCPUs, with 52 GiB", "70.3 minutes on 60 vCPUs, with 54 GiB", "0.5 minutes on 32 vCPUs, with 3 GiB", "1.2 minutes on 32 vCPUs, with 6 GiB"]}], "warnings_in_those_runs": {"correlation_precision": "With these settings, the correlated method runs partly below double precision."}, "structures": {"about": "r²SCAN's places in the smaller cell, in Å, of the atoms near the change, in the perfect crystal and then with each defect. A star marks CCSD(T)'s region.", "unit_cell_ang": [[6.926, 0.0, 0.0], [0.0, 6.926, 0.0], [0.0, 0.0, 6.926]], "supercell_ang": [[13.851, 0.0, 0.0], [0.0, 13.851, 0.0], [0.0, 0.0, 13.851]], "atoms": ["Br* 0.00 0.00 0.00 → absent", "Rb* -3.46 0.00 0.00 → -3.47 0.00 0.00", "Rb* 0.00 0.00 3.46 → 0.00 0.00 3.47", "Rb* 0.00 3.46 0.00 → 0.00 3.48 0.00", "Rb* 0.00 0.00 -3.46 → 0.00 0.00 -3.48", "Rb* 0.00 -3.46 0.00 → 0.00 -3.47 0.00", "Rb* 3.46 0.00 0.00 → 3.48 0.00 0.00"]}, "run_times": ["r²SCAN relaxation of the crystal, in the DFT code (8 atoms): 13 s on 16 vCPUs (AMD EPYC).", "r²SCAN relaxation, in the DFT code, 3 runs (2 to 215 atoms): 6 to 123 s each on 16 vCPUs (AMD EPYC).", "r²SCAN single point, in the DFT code, 5 runs (2 to 216 atoms): 5 to 245 s each on 16 vCPUs (AMD EPYC).", "HSE06 single point, in the DFT code, 3 runs (2 to 64 atoms): 7 to 163 s each on 16 vCPUs (AMD EPYC).", "RPA+ single point on r²SCAN's orbitals, in the DFT code, 2 runs (63 to 64 atoms): 1,090 to 1,692 s each on 32 vCPUs (AMD EPYC).", "RPA+ single point, in the DFT code, 2 runs (2 atoms): 21 to 33 s each on 32 vCPUs (Intel Xeon).", "RPA+ single point on HSE06's orbitals, in the DFT code, 2 runs (63 to 64 atoms): 1,349 to 2,109 s each on 32 vCPUs (AMD EPYC).", "CCSD(T) within RPA+ single point on HSE06's orbitals, in the DFT code, 2 runs (63 to 64 atoms): 4,222 to 4,357 s each on 60 vCPUs (AMD EPYC, Intel Xeon).", "CCSD(T) within RPA+ single point on HSE06's orbitals, in the DFT code, with no result (63 atoms): 3,446 s on 32 vCPUs (AMD EPYC).", "CCSD(T) within RPA+ single point, in the DFT code (2 atoms): 72 s on 32 vCPUs (Intel Xeon)."]}